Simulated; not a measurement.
{"formula": "PtS2", "space_group": "P-3m1", "property": "a U for most anions' p and metals' d shells, and the gap", "method": {"name": "ACBN0, starting from the crystal as relaxed in r²SCAN+rVV10", "program": "Octopus 16.4; Quantum ESPRESSO 7.5", "run_in": "PBEsol+U by ACBN0", "as_run": ["Octopus calculated a U, less its J, for each shell below, from its own orbitals and occupations by ACBN0, self-consistently in PBEsol, without spin or spin–orbit coupling and with no atom moved."], "by_quantity": ["band gap: PBEsol with ACBN0's U's"], "in_general": "ACBN0 gives most anions' p shells and most metals' filled or filling d shells a U, from their Hartree–Fock energy, self-consistently in PBEsol without spin–orbit coupling. Its orbitals aren't orthogonalised, which can change gaps by 1 eV. A magnet starts from its ground state's order, and its orbitals' states aren't searched. On 67 crystals, four magnetic, our tests missed measured gaps by 0.5 eV on average, and by up to 2.4. Octopus calculates the U's and the bands, and Quantum ESPRESSO checks the gap with the same U's. Our own scripts read the gaps from them."}, "notes": ["Octopus calculated a U, less its J, for each shell below, from its own orbitals and occupations by ACBN0, self-consistently in PBEsol, without spin or spin–orbit coupling and with no atom moved.", "Hubbard U: Pt 5d 4.27 and S 3p 2.67 eV. No other shell gets one. A state counts towards a U by its share on that shell, so the U is smaller, often by half, where the shell's band mixes with another.", "The band edges were sought on the k-mesh, and at the ground state's own edges and nearest valleys."], "structure": {"cell": {"a": 3.552, "c": 5.127}, "sites": [["Pt", "1a", 0, 0, 0], ["S", "2d", "1/3", "2/3", 0.2391]], "relaxed_in": "r²SCAN+rVV10", "starting_structure": "a measured one from the Crystallography Open Database"}, "values": {"band_gap_by_ACBN0_in_eV": 0.57, "mean_U_of_the_most_electronegative_anion's_p_shell_by_ACBN0_in_eV": 2.7}, "notes_on_the_results": {"notes": ["Band gap: those U's give 0.57 eV (Quantum ESPRESSO, which checks it, gives 0.55 eV). It is indirect, and the least direct one is 0.87 eV. In plain PBEsol, on the same structure, the gap is 0.55 eV."]}, "run_times": {"this_calculation": ["Octopus, PBEsol ACBN0 self-consistent DFT+U ground state with a second run without U (3 atoms, 4×4×4 k-mesh, 22×22×30 real-space grid): 77 s on 16 vCPUs (AMD EPYC)."]}}